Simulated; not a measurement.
{"formula": "Th2Os2Si2C", "space_group": "C2/m", "property": "band gap", "method": {"name": "HSE06, without phonons or spin–orbit coupling", "program": "dft", "known_error": "In our tests HSE06 closed several narrow gaps, of up to 0.3 eV, and an optical one of 0.75 eV. A zero can also be false where the real crystal has a lower symmetry."}, "values": {"band_gap_eV": 0.0, "band_gap_with_spin_orbit_eV": null}, "structure": {"cell": {"a": 11.208, "b": 4.128, "c": 7.151, "beta": 129.51}, "sites": [["Th", "4i", 0.4346, 0, 0.1756], ["Os", "4i", 0.1989, 0, 0.3135], ["Si", "4i", 0.1662, 0, 0.6224], ["C", "2a", 0, 0, 0]], "relaxed_in": "r²SCAN", "starting_structure": "a calculated one from the Alexandria database"}, "ground_state": {"method": "r²SCAN", "program": "dft", "energy_above_hull_meV_per_atom": 0, "band_gap_eV": 0.0, "band_gap_with_spin_orbit_eV": 0.0, "magnetic_order": "none"}, "notes_on_the_results": {"notes": ["HSE06 with spin–orbit coupling wasn't run, since so plain a metal would have no gap with it either."]}, "run_times": {"this_property": ["HSE06 single point with band energies (7 atoms, 144 k-points, bands at 10 k-points): 25 s on 16 vCPUs (Intel Xeon)."]}}